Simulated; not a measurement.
{"formula": "SrWO4", "space_group": "P4/nbm", "property": "point defect", "of": {"defect": "Sm on Sr's site"}, "method": {"name": "r²SCAN supercell at one k-point, searched from several starting structures in PBEsol, corrected for its size, and set against HSE06's band edges, with the 4f electrons of Sm held in the core, as many as Sm³⁺ has", "program": "VASP 6.6.1, with our DFT code for the band edges and the permittivity, and pydefect 0.10.1 for the correction", "known_error": "This sort of defect wasn't checked systematically, but donors' levels deeper than 0.1 eV were 0.4 eV from measured ones on average, and anion vacancies' 0.6 eV; any level at which the 4f shell of Sm gains or loses an electron is missing, and so is any charge that needs one; formation energies were 0.5 eV off for Schottky and Frenkel pairs, nearly all in halides, and a like calculation of neutral oxygen vacancies was 0.8 eV off."}, "notes": ["Charges from +1 to −1 were calculated, in a supercell of 48 atoms whose images lie 9.7 Å apart. There, at one mean-value k-point, away from Γ, VASP relaxed ten defect structures with PBEsol, and then, with r²SCAN, the best at each charge that the defect held. A relaxation stops, often at its first step in the second functional, once it is predicted to gain under 4 meV more in the first or 8 meV in the second, and that gain is counted. One that runs out of steps may have up to 50 meV left. The size correction (after Kumagai and Oba) uses a static permittivity of 8.8 to 9.4 by axis.", "Only the nearest neighbours are listed, so longer bonds may be left out. In such a compound of W, HSE06's gap may be too wide as well as too narrow, and the levels' depths err with it. The edges' error also passes into the formation energies of charged states, and of those with a shallow or localised carrier.", "The remaining notes are on the crystal's structure and ground state.", "In a wide-gap oxide of Ti, V, Nb, Ta, Mo or W, the gap in r²SCAN is typically 0 to 15% below the measured edge of absorption, by our tests."], "caution": "Some of these results are doubtful; see the notes after them.", "values": {"host_band_gap_eV": 5.34, "stable_charges": [1, 0], "further_charges_may_be_stable": true, "transition_levels": [{"charges": "+1/0", "above_valence_band_eV": 4.23, "below_conduction_band_eV": 1.11, "kind": "electron localised at the defect"}], "formation_energy_with_fermi_level_at_valence_band_top_eV": {"+1": -3.58, "0": 0.66}, "formation_energy_with_fermi_level_in_mid_gap_eV": -0.91, "growth_for_these_energies": {"favours_the_defect": "most", "chemical_potentials_from_elements_at_0_K_eV": {"Sm": -5.02, "Sr": -4.13}, "in_equilibrium_with": ["elemental W", "solid Sm₂W₂O₉ (structure by analogy)", "solid Sm₂WO₆ from the Materials Project"]}, "unpaired_electrons_outside_4f_shells": {"+1": 0, "0": 1}, "capture_of_a_carrier": {"charge_before": 0, "captures": "hole", "zero_phonon_line_eV": 4.23, "relaxation_energy_eV": 1.03, "mean_phonon_energy_meV": 81, "huang_rhys_factor": 12.7, "classical_barrier_to_nonradiative_capture_eV": 2.49, "emission_peak_if_radiative_eV": 3.2, "emission_width_at_300_K_eV": 0.71}}, "structure": {"origin_choice": 2, "cell": {"a": 5.864, "c": 5.079}, "sites": [["Sr", "2a", 0.25, 0.25, 0], ["W", "2d", 0.75, 0.25, 0.5], ["O", "8m", 0.0825, 0.9175, 0.2777]], "relaxed_in": "r²SCAN", "starting_structure": "a guess, made by putting other elements into another crystal's structure, and relaxing or resizing it with learned potentials"}, "ground_state": {"method": "r²SCAN", "program": "our DFT code", "energy_above_hull_meV_per_atom": 46, "magnetic_order": "none"}, "notes_on_the_results": {"notes": ["Aligned by the mean electrostatic potential, HSE06's valence-band top lies 0.72 eV below r²SCAN's, and its conduction-band bottom 0.39 eV above r²SCAN's, whose gap is 4.22 eV with the supercell's settings. These values leave out spin–orbit coupling, which narrows the ground state's gap by 0.03 eV. Unless it is said below, a deep level stays put while those edges move, so its depth changes by that edge's shift.", "At the level (+1/0) the electron is localised on a single W (one with 5 O neighbours). Its energy is taken from the orbital that it fills, in the distorted cell with that orbital empty, since r²SCAN would spread it out, and moves with the conduction-band bottom from r²SCAN to HSE06. It isn't known whether the defect can turn negative, since no starting structure put a second electron into the first one's distortion.", "At a charge of +1, it has 8 O at 2.44 Å, where Sr had 8 O at 2.60 Å. At a charge of 0 the defect has the localised electron. 68% of its orbital is on one W, with 20% in all on three O nearby. The W's 5 bonds to O, of 1.79 to 2.83 Å, lengthen by between 0.05 and 0.07 Å.", "At a charge of 0 the defect can capture a hole from the valence-band top, which frees 4.23 eV. The atoms then move, by 2.1 amu^½ Å in mass-weighted distance, and give 1.03 eV to phonons, so the emission peaks at 3.20 eV. Of that relaxation, 0.36 eV is the correction for the cell's size, mostly for the ions' polarisation beyond it. The motion and its forces are only those within the cell. By the forces that set off that motion, the phonons' mean energy is 81 meV, and so the Huang–Rhys factor is 13. That makes the band 0.68 eV wide at half its height in the cold, and 0.71 eV at 300 K. The two states' parabolas cross 2.5 eV up, which is the classical barrier to capture without light. Any error in HSE06's gap passes into these energies. Stiff modes rule the phonons' mean energy, so the Huang–Rhys factor is a lower bound. This isn't the light of a transition within Sm's own d or f shells, which wasn't calculated. The hole is taken from its band's edge, though by this method it first traps itself in this crystal, by 0.80 eV, which would lower the zero-phonon line by as much. In our tests in GaN, this method's emission peaks were 0.15 to 0.9 eV too low.", "The 4f electrons of Sm are held in the core, so any band edge, level or trapping that they would bring is left out. At a charge of −1 the extra electrons spread widely from each of the search's usual starting structures that settled in PBEsol, whose conduction band lies too low. So four distorted starting structures were relaxed again at a k-point where that band lies 0.11 eV higher. None gave a settled structure with those electrons localised in the gap. A DX centre isn't ruled out.", "By this method an electron also traps itself in the perfect crystal, by 0.61 eV, so no more than the rest of its depth binds it to the defect.", "O₂ is taken as no richer than at 1000 K and 1 bar, and all else is at 0 K. With the Fermi level less than 3.58 eV above the valence-band top its energy is below zero, so it would form until it had pushed the Fermi level back.", "The remaining notes are on the crystal's structure and ground state.", "The crystal's relaxation began in space group P2/c with 12 atoms in the primitive cell, and ended within 0.03 Å of the higher symmetry of space group P4/nbm.", "The crystal lies 46 meV per atom above another structure of this formula, one from the Materials Project in space group I4_1/a."]}, "run_times": {"this_property": ["Our DFT code, r²SCAN single point (12 atoms, 48 k-points): 6 s on 4 vCPUs (AMD EPYC).", "Our DFT code, HSE06 single point with band energies (12 atoms, 36 k-points, bands at 1 k-point): 20 s on 16 vCPUs (AMD EPYC).", "Our DFT code, r²SCAN single point with band energies (12 atoms, 108 k-points, bands at 4 k-points): 7 s on 4 vCPUs (AMD EPYC).", "Our DFT code, r²SCAN DFPT Γ-point phonons, permittivity and Born charges with their ground state (12 atoms, 48 k-points, further k-points of its own for the field's response): 15 s on 16 vCPUs (AMD EPYC).", "pydefect, finite-size charge corrections, 14 runs: 2 to 3 s each on 4 vCPUs (AMD EPYC), summing to 35 s.", "Its runs, timed or not, include those on the perfect crystal, and any on an element, but not those behind its hull of competing phases."]}}